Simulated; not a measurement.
{"formula": "Cs4IrO4", "space_group": "C2/m", "property": "band gap and magnetic moments under pressure", "method": {"name": "r²SCAN, from cells of slightly less and more volume with the shape and atoms relaxed, at 0 K", "program": "our DFT code", "known_error": "In our tests of r²SCAN on nine mostly stiff crystals without moments, the gap's dE/d ln V was on average 1.0 eV from the measured one and its dE/dP 7 meV per GPa, though a soft crystal's error per GPa can be many times that, and those tests say nothing of a magnet's slopes."}, "notes": ["The slopes leave out spin–orbit coupling, which can change them.", "The remaining notes are on the crystal's structure and ground state.", "The magnetic orders were compared without spin–orbit coupling, which is strong on Ir, and can change which is lowest.", "r²SCAN can choose the wrong magnetic order, or give one to a crystal that really has none."], "caution": "Some of these results are doubtful; see the notes after them.", "values": {"gap_slope_with_pressure_meV_per_GPa": -26.1, "gap_slope_with_log_volume_eV": 0.65, "least_direct_gap_slope_with_log_volume_eV": 0.4, "log_moment_slope_with_log_volume": 0.06, "hydrostatic_bulk_modulus_GPa": 24.8}, "structure": {"cell": {"a": 10.432, "b": 6.727, "c": 6.739, "beta": 109.06}, "sites": [["Cs", "4i", 0.1907, 0, 0.5872], ["Cs", "4i", 0.3843, 0, 0.1559], ["Ir", "2a", 0, 0, 0], ["O", "8j", 0.108, 0.2014, 0.1797]], "relaxed_in": "r²SCAN", "starting_structure": "a calculated one from the Materials Project"}, "ground_state": {"method": "r²SCAN", "program": "our DFT code", "energy_above_hull_meV_per_atom": 0, "band_gap_eV": 0.98, "band_gap_with_spin_orbit_eV": 0.9, "magnetic_order": "antiferromagnetic"}, "notes_on_the_results": {"notes": ["With 2% less and more volume (steps of 0.02 in ln V), and the shape and atoms relaxed, in the same magnetic order, the pressure changes by +0.53 and −0.46 GPa, which is a bulk modulus of 24.8 GPa. Each 1% of volume changes a by 0.39%, b by 0.17% and c by 0.63%, and the angles too.", "The r²SCAN gap changes by −13 meV when squeezed and by +12 meV when stretched, so dE/d ln V is 0.65 eV and dE/dP is −26.1 meV per GPa.", "The least direct gap changes by −8 meV when squeezed and by +8 meV when stretched, so its dE/d ln V is 0.40 eV and its dE/dP is −16.0 meV per GPa.", "The integral of the spin density's size, which is 0.35 μB per atom, changes by −0.13% when squeezed and by +0.12% when stretched, so d ln m/d ln V is 0.06.", "A slope of under 1 eV in the volume is within the method's error, so even its sign is unsure.", "The remaining notes are on the crystal's structure and ground state.", "An estimate puts this formula's other structure higher. It rests on a stored DFT result in VASP's r²SCAN, shifted by a fit to the scale of our DFT code's r²SCAN. Only the shift depends on a structure that a learned potential relaxed.", "Without a U, the gap in r²SCAN of a compound with moments on an open d shell can be several times too narrow."]}, "run_times": {"this_property": ["Our DFT code, r²SCAN relaxation in a fixed cell, 9 runs (18 atoms, 90 k-points, spin-polarised): from 24 s (3 steps) to 42 s (4 steps) on 16 vCPUs (AMD EPYC), summing to 4.5 min.", "Our DFT code, r²SCAN single point with band energies, 3 runs (18 atoms, 90 k-points, spin-polarised): from 21 s to 25 s (both of those: bands at 34 k-points) on 16 vCPUs (AMD EPYC), summing to 69 s.", "Together these used 91 vCPU-minutes."]}}